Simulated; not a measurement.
{"formula": "MgFeSiO4", "space_group": "Pnma", "property": "relaxed structure and formation energy", "method": {"name": "r²SCAN+U (U = 2.5 eV on Fe)", "program": "dft", "known_error": "On oxides and halides with a U in our tests, it missed measured formation enthalpies by 0.03 eV per atom and volumes by 1% on average. Its competing phases and elements may have used any of our builds. Put on one zero, their energies agreed within 0.13 meV per atom in nine of ten, but about one magnetic run in fifty ended in another state."}, "notes": ["A learned potential took the relaxation's first steps, and DFT finished it. No distortion of lower symmetry was looked for, except any that an order of spins or orbitals brings, so the crystal may be unstable against one.", "The hull is built from a list of measured and predicted phases of these elements, in the same method. Most of those were relaxed by a learned potential and then loosely by DFT, which in a few left the potential's cell as it was.", "The energies of the metals with a U, and of O₂, F₂ and Cl₂, each have a shift that is fitted to measured formation enthalpies.", "A label such as O1 counts that element's sites, in the structure's order.", "The formation energy is relative to hcp Mg, Fe's fitted energy, diamond Si and O₂'s fitted energy.", "In our tests on oxides, the gap in r²SCAN with a U missed measured ones by 0.5 eV on average, and was about as often too wide as too narrow.", "r²SCAN+U can choose the wrong magnetic order, or give one to a crystal that really has none."], "caution": "Some of these results are doubtful; see the notes after them.", "structure": {"cell": {"a": 10.376, "b": 6.074, "c": 4.76}, "sites": [["Mg", "4a", 0, 0, 0], ["Fe", "4c", 0.2212, 0.25, 0.4816], ["Si", "4c", 0.4071, 0.25, 0.9251], ["O", "4c", 0.0501, 0.25, 0.7288], ["O", "4c", 0.4138, 0.25, 0.2637], ["O", "8d", 0.1613, 0.5345, 0.2798]], "relaxed_in": "r²SCAN+U (U = 2.5 eV on Fe)", "before_relaxation": {"source": "a calculated one from the Materials Project", "space_group": "Pnma", "cell": {"a": 10.516, "b": 6.145, "c": 4.818}, "sites": [["Mg", "4a", 0, 0, 0], ["Fe", "4c", 0.2217, 0.25, 0.488], ["Si", "4c", 0.4065, 0.25, 0.9269], ["O", "4c", 0.0491, 0.25, 0.7276], ["O", "4c", 0.4129, 0.25, 0.2655], ["O", "8d", 0.162, 0.5348, 0.2825]]}}, "values": {"formation_energy_eV_per_atom": -2.683, "energy_above_hull_meV_per_atom": 0, "band_gap_eV": 2.98, "gap_is_direct": false, "least_direct_gap_eV": 3.02, "density_g_per_cm3": 3.81, "volume_Å3_per_atom": 10.71, "magnetic_order": "antiferromagnetic", "kind_of_order_is_decided_in_this_method": true, "net_moment_μB_per_formula_unit": 0.0, "dimensions_of_bonding": 3, "is_polar": false, "nearest_neighbours_Å": {"Si–O": 1.61, "Mg–O": 2.06, "Fe–O": 2.07}, "neighbours": {"Mg": "6 O (2 at 2.06, 2 at 2.09 and 2 at 2.15 Å) [MgO₆ octahedron, angles 75 to 105°]", "Fe": "6 O at 2.07 to 2.28 Å [FeO₆ octahedron, uneven bonds, angles 70 to 113°]", "Si": "4 O (1 at 1.61, 2 at 1.64 and 1 at 1.66 Å) [SiO₄ tetrahedron, angles 102 to 116°]", "O1": "1 Si at 1.66 Å, 2 Mg at 2.06 Å and 1 Fe at 2.13 Å", "O2": "1 Si at 1.61 Å, 2 Mg at 2.09 Å and 1 Fe at 2.25 Å", "O3": "1 Si at 1.64 Å, 2 Fe at 2.07 and 2.28 Å and 1 Mg at 2.15 Å"}, "shortest_distances_of_other_pairs_Å": {"Mg–Si": 2.71, "Fe–Si": 2.86, "Mg–Mg": 3.04, "Mg–Fe": 3.27, "Si–Si": 3.67, "Fe–Fe": 3.9}, "lowest_mixture_of_other_formulas": [{"formula": "Fe2SiO4", "space_group": "Pnma", "share_of_atoms": 0.5, "formation_energy_eV_per_atom": -2.203, "structure_is_from": "the Materials Project"}, {"formula": "Mg2SiO4", "space_group": "Pnma", "share_of_atoms": 0.5, "formation_energy_eV_per_atom": -3.164, "structure_is_from": "the Materials Project"}], "energy_above_that_mixture_meV_per_atom": 0}, "notes_on_the_results": {"notes": ["Through its 6 O, Mg shares edges with 2 Mg, 2 Fe and 2 Si, and corners with 4 Fe and 2 Si. Through its 6 O, Fe shares edges with 2 Mg and 1 Si, and corners with 4 Mg, 4 Fe (Fe–O–Fe 127°) and 4 Si. Through its 4 O, Si shares edges with 2 Mg and 1 Fe, and corners with 2 Mg and 4 Fe.", "Another structure of this formula, one from the Materials Project in space group Pnma too, lies 2 meV per atom above the crystal, which counts as a tie, and has nearly the same volume.", "Occupations of the d shells' natural orbitals, out of 1 for each spin, with U = 2.5 eV on Fe: Fe, majority 1.00 × 4, 0.99 and minority 0.99, 0.09 × 2, 0.03 × 2.", "The electrons with a U may settle in several states, and this is the lowest that a search found in this cell.", "The band gap is indirect, from the zone-boundary point k = (0, 0.5, 0.5) to Γ. The least direct gap lies at Γ. Here k is in the reciprocal axes of the conventional cell."]}, "run_times": {"relaxation_and_ground_state": ["The learned potential PET-OMat, first guess at the structure, which DFT may not use (28 atoms): 7 s on 4 vCPUs (Intel Xeon).", "r²SCAN+U single point, 25 runs: from 10 s (28 atoms, 24 k-points, spin-polarised, light settings) to 71 s (28 atoms, 126 k-points, spin-polarised) on 4 vCPUs, summing to 12 min.", "r²SCAN+U search for the lowest filling of the orbitals, 2 runs (28 atoms, 8 k-points, spin-polarised, light settings): 19 s to 2.0 min each on 4 vCPUs (Intel Xeon 6975P-C).", "r²SCAN+U relaxation (28 atoms, 36 k-points, spin-polarised, 5 steps): 24 s on 4 vCPUs (AMD EPYC 9R45).", "r²SCAN+U single point with band energies, 2 runs (28 atoms, 126 k-points, spin-polarised): 2.6 min (bands at 73 k-points) and 2.8 min (bands at 15 k-points) on 4 vCPUs.", "Together these used 82 vCPU-minutes."]}}